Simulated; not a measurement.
{"formula": "KPbSbBr6", "space_group": "P-31c", "property": "relaxed structure and formation energy", "method": {"name": "r²SCAN+rVV10", "program": "dft"}, "notes": ["A learned potential took the relaxation's first steps, and DFT finished it. No distortion of lower symmetry was looked for, except any that an order of spins or orbitals brings, so the crystal may be unstable against one.", "The values with spin–orbit coupling rest on a further run, with no atom moved. All the others leave it out. In our tests on four compounds of Pb, formation energies lay 0.12 eV per atom below measured enthalpies on average without the coupling, and 0.03 below with it.", "The hull is built from a list of measured and predicted phases of these elements, in the same method. Most of those were relaxed by a learned potential and then loosely by DFT, which in a few left the potential's cell as it was.", "Without spin–orbit coupling, which lowers free atoms of Tl, Pb, Bi and Po, the cohesive energy is too high.", "The formation energy is relative to bcc K, fcc Pb, rhombohedral Sb and solid Br₂.", "Our list of phases has no other structure of this formula, so none was compared.", "Without spin–orbit coupling, the gap in r²SCAN+rVV10 of a halide of Tl or Pb is typically about 10% too narrow.", "With spin–orbit coupling a gap in r²SCAN+rVV10 is usually too narrow, so it needn't be nearer the real one than the gap without."], "values": {"formation_energy_eV_per_atom": -1.063, "energy_above_hull_meV_per_atom": 43, "cohesive_energy_eV_per_atom": 2.81, "band_gap_eV": 2.99, "gap_is_direct": true, "least_direct_gap_eV": 2.99, "density_g_per_cm3": 4.25, "volume_Å3_per_atom": 36.77, "magnetic_order": "none", "formation_energy_with_spin_orbit_eV_per_atom": -1.025, "band_gap_with_spin_orbit_eV": 2.65, "least_direct_gap_with_spin_orbit_eV": 2.65, "dimensions_of_bonding": 3, "is_polar": false, "nearest_neighbours_Å": {"Sb–Br": 2.82, "Pb–Br": 3.02, "K–Br": 3.24}, "neighbours": {"K": "6 Br at 3.24 Å [KBr₆ octahedron, angles 86 to 94°]", "Pb": "6 Br at 3.02 Å [PbBr₆ octahedron, angles 81 to 95°]", "Sb": "6 Br at 2.82 Å [SbBr₆ octahedron, angles 88 to 95°]", "Br": "1 Sb at 2.82 Å, 1 Pb at 3.02 Å and 1 K at 3.24 Å"}, "lowest_mixture_of_other_formulas": [{"formula": "KPb2Br5", "space_group": "P2_1/c", "share_of_atoms": 0.444, "formation_energy_eV_per_atom": -1.308, "structure_is_from": "the Materials Project"}, {"formula": "SbBr3", "space_group": "Pnma", "share_of_atoms": 0.296, "formation_energy_eV_per_atom": -0.663, "structure_is_from": "the Materials Project"}, {"formula": "K3Sb2Br9", "space_group": "P2_1/c", "share_of_atoms": 0.259, "formation_energy_eV_per_atom": -1.264, "structure_is_by_analogy": true}], "energy_above_that_mixture_meV_per_atom": 43}, "structure": {"cell": {"a": 7.509, "c": 13.553}, "sites": [["K", "2b", 0, 0, 0], ["Pb", "2c", "1/3", "2/3", 0.25], ["Sb", "2d", "2/3", "1/3", 0.25], ["Br", "12i", 0.0213, 0.3754, 0.6268]], "relaxed_in": "r²SCAN+rVV10", "before_relaxation": {"source": "a calculated one from the Alexandria database", "space_group": "P-31c", "cell": {"a": 7.623, "c": 14.395}, "sites": [["K", "2b", 0, 0, 0], ["Pb", "2c", "1/3", "2/3", 0.25], ["Sb", "2d", "2/3", "1/3", 0.25], ["Br", "12i", 0.0223, 0.3766, 0.6334]]}}, "notes_on_the_results": {"notes": ["Through its 6 Br, Pb shares edges with 3 Sb. Through its 6 Br, Sb shares edges with 3 Pb. That count leaves out K.", "No moments survive from a start with parallel spins.", "The band gap is direct, at Γ."], "on_the_method": {"known_error": "On compounds with a large volume per atom in our tests, it missed measured formation enthalpies by 0.06 eV per atom and volumes by 1.7% on average. Its competing phases and elements may have used any of our builds. Put on one zero, their energies agreed within 0.13 meV per atom in nine of ten, but about one magnetic run in fifty ended in another state."}}, "run_times": {"relaxation_and_ground_state": ["The learned potential PET-MAD, first guess at the structure, which DFT may not use (18 atoms): 12 s on 4 vCPUs (AMD EPYC).", "r²SCAN+rVV10 single point, 2 runs (18 atoms): 8 s (12 k-points) and 24 s (18 k-points, spin-polarised) on 4 vCPUs (Intel Xeon).", "r²SCAN+rVV10 relaxation, 2 runs (18 atoms): 10 s (75 k-points, 2 steps) and 19 s (18 k-points, 7 steps) on 16 vCPUs (Intel Xeon).", "r²SCAN+rVV10 single point with band energies (18 atoms, 18 k-points, bands at 28 k-points): 13 s on 16 vCPUs (Intel Xeon).", "r²SCAN+rVV10 single point with band energies (18 atoms, 18 k-points, bands at 3 k-points): 11 s on 4 vCPUs (Intel Xeon).", "r²SCAN+rVV10+SOC single point with band energies, 2 runs (18 atoms, 12 k-points): 17 s (bands at 7 k-points) and 26 s (with a search for the band edges over many further k-points) on 16 vCPUs (Intel Xeon).", "Together these used 26 vCPU-minutes."]}}